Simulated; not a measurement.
{"formula": "Ag3AsO4", "space_group": "R3c", "property": "Seebeck coefficient against doping and temperature", "of": {"carriers": "holes"}, "method": {"name": "Boltzmann equation at a constant relaxation time, on r²SCAN's bands with spin–orbit coupling", "program": "The DFT code and BoltzTraP2 26.3.1", "known_error": "In our tests on 18 doped crystals with gaps under 1 eV in r²SCAN, it missed 76 measured coefficients by 24 μV/K in the median, and nine in ten by under 100."}, "notes": ["BoltzTraP2 interpolated the bands from 114 k-points that symmetry leaves distinct, and misses further points near the edges by about 1 meV.", "The undoped values hang on the gap, and the coefficient above all on the assumption that electrons and holes have the same relaxation time. At 300 K they hold only for a perfect crystal, since a real one's defects can outnumber so few carriers.", "Each mass is that of one parabolic band with as many holes and the same conductivity or Seebeck coefficient. Those are of the holes alone, and count the undoped crystal's own among them.", "The values without an axis are for grains of all orientations side by side.", "While one sign of carrier conducts, the coefficient depends on how the relaxation time changes with energy, and not on its length. The second set of values has scattering in proportion to the density of states, which in doped crystals missed measurements by more, nearly always falling short, and sometimes had the wrong sign.", "Doping only moves the Fermi level in the static crystal's bands, which is crude at 10²¹ per cm³. Phonon drag and polarons are left out, and whether the crystal can be so doped or so heated isn't calculated.", "The remaining notes are on the crystal's structure and ground state.", "r²SCAN puts Cu's and Ag's filled d levels too high, so such a compound's gap is typically 0.8 to 1.5 eV too narrow, and can close."], "caution": "Some of these results are doubtful; see the notes after them.", "values": {"net_doping_per_cm3": [1e+18, 1e+19, 1e+20, 1e+21], "seebeck_coefficient_microvolt_per_K": {"300 K": [691, 506, 310, 127], "600 K": [-237, 22, 364, 184], "900 K": [-198, -188, 74, 211]}, "seebeck_coefficient_with_scattering_by_density_of_states_microvolt_per_K": {"300 K": [228, 443, 253, 74], "600 K": [-319, -379, -67, 134], "900 K": [-215, -228, -305, -31]}, "seebeck_coefficient_by_axis_microvolt_per_K": {"a": {"300 K": [692, 505, 309, 126], "600 K": [-224, 50, 364, 182], "900 K": [-194, -182, 90, 208]}, "c": {"300 K": [690, 509, 313, 130], "600 K": [-256, -26, 365, 190], "900 K": [-204, -196, 46, 217]}}, "conductivity_over_relaxation_time_1e18_per_ohm_m_s": {"300 K": [0.011, 0.11, 1.1, 9.7], "600 K": [0.27, 0.18, 0.73, 6.4], "900 K": [1.6, 1.4, 0.95, 4.7]}, "conductivity_over_relaxation_time_by_axis_1e18_per_ohm_m_s": {"a": {"300 K": [0.011, 0.11, 1.1, 9.8], "600 K": [0.24, 0.17, 0.73, 6.4], "900 K": [1.5, 1.3, 0.9, 4.6]}, "c": {"300 K": [0.011, 0.11, 1.1, 9.5], "600 K": [0.32, 0.2, 0.73, 6.4], "900 K": [1.9, 1.7, 1.0, 4.8]}}, "undoped_seebeck_coefficient_microvolt_per_K": {"300 K": -414, "600 K": -252, "900 K": -198}, "undoped_seebeck_coefficient_with_scattering_by_density_of_states_microvolt_per_K": {"300 K": -617, "600 K": -310, "900 K": -214}, "undoped_seebeck_coefficient_by_axis_microvolt_per_K": {"a": {"300 K": -383, "600 K": -241, "900 K": -195}, "c": {"300 K": -462, "600 K": -267, "900 K": -204}}, "undoped_conductivity_over_relaxation_time_1e18_per_ohm_m_s": {"300 K": 0.0029, "600 K": 0.3, "900 K": 1.7}, "undoped_conductivity_over_relaxation_time_by_axis_1e18_per_ohm_m_s": {"a": {"300 K": 0.0026, "600 K": 0.27, "900 K": 1.5}, "c": {"300 K": 0.0034, "600 K": 0.35, "900 K": 2.0}}, "undoped_carriers_of_each_sign_per_cm3": {"300 K": 3.8e+16, "600 K": 4.1e+18, "900 K": 2.4e+19}, "fermi_level_below_the_valence_band_top_eV": {"300 K": [-0.15, -0.09, -0.03, 0.05], "600 K": [-0.29, -0.24, -0.13, 0.0], "900 K": [-0.35, -0.34, -0.24, -0.06]}, "conductivity_mass_in_electron_masses": {"300 K": [2.5, 2.5, 2.5, 2.9], "600 K": [3.9, 3.9, 3.9, 4.4], "900 K": [5.5, 5.5, 5.6, 6.1]}, "seebeck_mass_in_electron_masses": {"300 K": [5.1, 5.1, 5.1, 4.8], "600 K": [4.5, 4.5, 4.5, 4.2], "900 K": [3.9, 3.9, 3.9, 3.7]}, "highest_power_factor_over_relaxation_time_1e10_W_per_m_K2_s": {"300 K": 17, "600 K": 22, "900 K": 21}, "doping_at_that_power_factor_per_cm3": {"300 K": 6e+20, "600 K": 1e+21, "900 K": 1e+21}, "seebeck_coefficient_at_that_power_factor_microvolt_per_K": {"300 K": 167, "600 K": 188, "900 K": 211}, "gap_of_these_bands_eV": 0.37}, "structure": {"cell": {"a": 8.695, "c": 10.609}, "sites": [["Ag", "18b", 0.0305, 0.2667, 0], ["As", "6a", 0, 0, 0.237], ["O", "6a", 0, 0, 0.396], ["O", "18b", 0.2123, 0.0951, 0.1814]], "relaxed_in": "r²SCAN", "starting_structure": "a calculated one from the Alexandria database"}, "ground_state": {"method": "r²SCAN", "program": "dft", "energy_above_hull_meV_per_atom": 7, "magnetic_order": "none"}, "notes_on_the_results": {"notes": ["The undoped crystal's own electrons and holes change the coefficient by 10 μV/K or more up to 10¹⁸ per cm³ at 300 K, up to 10²⁰ at 600 K and up to 10²⁰ at 900 K, and the second set's often at heavier doping and lower temperature too. Those values, of which some even have their sign reversed, hang on the gap, and on giving electrons and holes the same relaxation time. r²SCAN usually makes a gap too narrow. HSE06 gives these bands a gap of 1.40 eV.", "The bands have a gap of 0.37 eV, against a gap of 0.39 eV without spin–orbit coupling.", "Within 0.3 eV of their top, the valence bands have maxima at the zone-boundary point k = (0.5, 0.5, 0) (3 valleys), at Γ (one valley, 0.10 eV lower), at Γ (one valley, 0.14 eV lower) and at the zone-boundary point k = (0.5, 0, 0.5) (3 valleys, 0.15 eV lower). Here k is in the reciprocal axes of the conventional cell. Valleys with a barrier of under 15 meV between them count as one.", "The highest power factor is sought among the dopings of 10¹⁷ to 10²¹ per cm³ that give the coefficient the carriers' own sign, and leave the Fermi level within 0.5 eV of the gap. At 900 K it is still rising at one of those limits.", "The remaining notes are on the crystal's structure and ground state.", "The crystal lies 7 meV per atom above another structure of this formula, one built by analogy with a form of Ag₃VO₄, in space group C2/c."]}, "run_times": {"this_property": ["r²SCAN+SOC single point with band energies, 3 runs (16 atoms, 108 k-points): from 30 s (bands at 18 k-points) to 51 s (bands at 108 k-points) on 16 vCPUs (Intel Xeon), summing to 2.0 min.", "BoltzTraP2, band interpolation and Boltzmann transport (16 atoms, 18 bands, 114 irreducible k-points): 4 s on 4 vCPUs (AMD EPYC).", "BoltzTraP2, band interpolation and search for valleys (16 atoms, 18 bands, 114 irreducible k-points): 2 s on 4 vCPUs (AMD EPYC).", "Together these used 33 vCPU-minutes."]}}